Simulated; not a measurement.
{"material": "amorphous SiO₂/largely crystalline HfO₂ with an oxide layer of 50% Po and 50% Ti", "family": "dipole layers between amorphous silica and largely crystalline hafnia", "design": {"dopant": "Po", "codopant": "Ti", "share": 50}, "added_cations_1e14_per_cm2": {"Po": 3.63, "Ti": 3.63}, "method": "Learned potentials made this structure. NEP89 quenched the two films, and PET-MAD relaxed them, and then, with every mass set to 25 u, melted the middle of the stack at 5000 K, held it at 3200 K for 4.5 ps, cooled it to 1400 K in 9 ps and then to 100 K, and relaxed it. r²SCAN at 500 eV (PAW, Γ point, dipole correction) then relaxed it for up to 12 steps, towards 0.12 eV/Å. Atoms tagged 0 stayed where the potentials put them, and those tagged 2 moved as one body. The undoped stacks' and crystalline oxides' values were calculated beforehand in the DFT code, with the same PAW files. A threshold shift is the vacuum step of a blank, which is the same stack with a layer of HfO₂, less this stack's.", "check_against_measurements": "This method missed its check: for six elements, differences between mean shifts were 0.32 V off, where 0.25 was allowed and predicting no change gives 0.44. That supports a large change's direction, and not its size. The other quantities are unchecked. No measured shift was compared for Po. Measured with Ti alone, in other stacks: about +0.25 V for 1 nm of its oxide (Maeng et al., Applied Physics Letters 96, 082905, 2010).", "limits": "There is no silicon channel, gate metal or fixed charge, and the layer was put at the interface by hand. The potentials have no explicit long-range electrostatics. PET-MAD's energies favour large dipoles more than r²SCAN's do, so it probably exaggerates differences between layers. The slab's free faces can set its gap. The melt's height is fixed by an assumed volume for each oxide, which the added thickness mostly repeats.", "note": "This is one small glass. Its step scatters from glass to glass by 0.6 to 1.2 V, depending on the layer, so only the mean of many is a prediction. A state's shares are as the DFT code divides it among the atoms, and another division would give other shares.", "zero_of_the_shifts": "The blank only adds HfO₂ to HfO₂, which should shift nothing, yet its vacuum step lies 0.26 ± 0.05 V from that of the stack with no layer, for an unknown cause. So the zero of these shifts is unsure by about that much, and those from the blank were mostly more negative than the measured ones.", "threshold_shift_of_all_cells_V": {"mean": -0.823, "standard_error": 0.069, "cells": 125, "mean_from_the_stack_with_no_layer": -0.55}, "r2SCAN": {"vacuum_step_hafnia_less_silica_eV": -1.778, "slab_gap_eV": 2.944, "highest_filled_state_shares": {"O": 0.93, "Si": 0.0, "Hf": 0.06, "Ti": 0.0, "Po": 0.0}, "lowest_empty_state_shares": {"O": 0.45, "Si": 0.0, "Hf": 0.09, "Ti": 0.01, "Po": 0.45}, "threshold_shift_V": 0.363, "largest_force_left_eV_per_angstrom": 0.353, "dopants": {"Po": {"effective_coordination_number": 4.36, "oxygen_bond_angstrom": 2.149, "share_of_its_oxygens_on_Si": 0.16, "share_of_its_oxygens_on_Hf": 0.79}, "Ti": {"effective_coordination_number": 4.77, "oxygen_bond_angstrom": 1.881, "share_of_its_oxygens_on_Si": 0.05, "share_of_its_oxygens_on_Hf": 0.9}}, "Si_O_Si_bridges": 45, "oxygens_on_one_Si": 6, "O_O_bonds": 0}, "structure_from_the_learned_potentials": {"cell_angstrom": [10.5, 10.5, 29.0], "elements": "O O O O O Si Si O Si Si Si O Si Si O O O Si O Si Si O O Si Si Si O O O O O Si O O O O O O O O Si O O O Si O O O O O O O O Si O O O Si Si O Si Si Si O Si O Si O O O O O Hf O O O Hf O Hf O O O O O O O Hf O O O Hf Hf O O O O Hf O O O O O O Hf Hf O Hf O Hf O O Hf O O Hf Hf O O Hf O Hf O Hf O Hf O Hf O O Hf O Hf O O Hf O O O O O O O Hf Hf O O O O O O O O Ti Ti O O O O O Po O Ti Ti Po Po O Po O", "tags": "101011000000111100101101001100010011001110100001010111001011010010110110211222221212112212212221212111111112222111222112211211122212121221211211111111111111111111111111", "positions_angstrom": [[10.359, 7.734, 11.126], [6.463, 9.793, 5.138], [6.701, 5.955, 9.972], [7.145, 3.904, 5.519], [4.642, 5.783, 11.697], [9.448, 0.726, 8.944], [5.062, 9.721, 5.976], [4.737, 3.018, 6.062], [2.286, 0.317, 6.055], [1.471, 7.931, 7.324], [6.609, 5.971, 8.411], [3.157, 4.156, 7.792], [3.126, 5.202, 11.798], [8.618, 4.452, 11.901], [1.336, 8.159, 8.951], [0.209, 6.235, 15.268], [5.326, 6.929, 8.036], [5.747, 4.28, 6.253], [2.151, 6.12, 12.696], [3.699, 2.698, 7.251], [0.703, 8.847, 10.291], [4.79, 2.336, 10.925], [3.79, 0.089, 5.419], [4.212, 2.415, 12.433], [8.681, 3.822, 6.086], [6.807, 9.943, 8.405], [10.202, 10.046, 9.778], [4.608, 9.429, 11.841], [4.597, 8.189, 5.866], [6.177, 4.528, 7.804], [0.676, 4.201, 8.43], [3.741, 1.814, 9.819], [8.748, 3.639, 7.706], [8.982, 10.395, 5.199], [3.479, 1.847, 16.721], [5.547, 2.49, 13.337], [1.889, 9.407, 6.767], [8.011, 6.479, 7.69], [9.867, 2.138, 9.607], [7.81, 0.643, 8.923], [2.158, 4.12, 9.092], [4.516, 2.015, 8.47], [2.522, 5.17, 10.264], [9.978, 0.842, 7.415], [9.97, 1.032, 5.799], [5.452, 10.163, 7.515], [8.366, 7.775, 5.376], [2.355, 2.662, 9.798], [2.732, 6.909, 7.072], [0.205, 7.699, 17.923], [0.962, 0.732, 5.191], [1.668, 3.138, 14.809], [3.369, 0.272, 10.006], [3.24, 10.226, 11.527], [9.45, 2.54, 5.439], [2.49, 1.681, 6.929], [6.447, 7.675, 11.922], [7.912, 9.303, 5.717], [6.19, 9.19, 11.446], [6.362, 9.251, 9.809], [9.066, 6.73, 6.43], [6.189, 6.172, 11.478], [4.341, 6.862, 6.727], [4.889, 5.607, 5.822], [7.135, 2.67, 13.725], [9.337, 5.275, 5.749], [9.714, 3.637, 9.024], [7.23, 10.093, 12.287], [0.046, 7.358, 6.761], [9.831, 5.177, 12.757], [9.092, 4.423, 10.33], [7.828, 9.237, 7.35], [9.539, 9.374, 22.322], [1.307, 5.963, 19.774], [1.853, 9.368, 11.411], [0.152, 0.624, 22.043], [6.871, 7.624, 23.413], [5.719, 2.374, 23.852], [4.28, 2.372, 22.333], [2.911, 9.366, 23.795], [9.674, 8.966, 20.043], [0.467, 5.875, 23.858], [6.814, 5.552, 19.924], [5.72, 5.878, 23.852], [5.548, 7.442, 18.737], [3.271, 3.732, 12.5], [6.872, 4.125, 23.418], [2.91, 5.869, 23.806], [3.027, 10.286, 18.76], [0.153, 4.122, 22.046], [9.537, 2.374, 22.325], [8.379, 10.086, 13.946], [2.874, 0.623, 21.847], [5.4, 4.122, 22.037], [2.911, 2.365, 23.811], [8.641, 8.016, 14.005], [9.538, 5.874, 22.321], [6.68, 9.448, 20.19], [0.468, 2.372, 23.862], [0.585, 10.438, 17.955], [1.797, 8.208, 15.618], [1.155, 4.735, 17.044], [6.021, 6.797, 15.881], [2.989, 3.865, 16.185], [7.943, 7.681, 15.874], [3.266, 1.044, 12.564], [10.308, 1.846, 18.402], [5.401, 7.62, 22.027], [4.282, 5.87, 22.332], [2.877, 7.61, 21.847], [8.158, 2.378, 23.79], [7.313, 7.587, 19.77], [2.65, 7.861, 18.0], [3.252, 6.008, 16.427], [1.62, 7.62, 23.432], [1.618, 4.119, 23.438], [8.127, 4.124, 21.833], [10.037, 0.608, 13.707], [5.392, 4.224, 19.42], [8.127, 0.628, 21.833], [6.868, 0.625, 23.416], [9.269, 5.944, 20.252], [2.238, 9.747, 16.896], [8.159, 9.375, 23.783], [2.38, 4.373, 19.843], [4.241, 2.617, 20.262], [7.211, 0.785, 19.796], [2.875, 4.112, 21.854], [0.469, 9.372, 23.86], [4.284, 9.371, 22.324], [9.335, 3.694, 17.959], [1.62, 0.62, 23.434], [9.295, 9.341, 16.124], [0.155, 7.625, 22.038], [8.427, 4.253, 19.716], [5.72, 9.374, 23.846], [8.159, 5.878, 23.785], [8.622, 0.521, 18.444], [8.13, 7.622, 21.831], [7.445, 1.312, 14.551], [4.04, 5.522, 20.238], [5.398, 0.624, 22.031], [4.528, 7.484, 17.157], [3.502, 1.606, 18.693], [5.705, 0.906, 18.191], [6.83, 2.812, 19.862], [4.75, 4.194, 15.356], [8.305, 5.735, 16.312], [3.586, 3.956, 18.238], [9.438, 2.443, 20.203], [6.252, 4.291, 17.611], [8.223, 2.972, 12.517], [0.749, 1.497, 14.811], [9.499, 9.325, 17.889], [7.245, 5.245, 12.263], [1.618, 2.475, 19.163], [7.366, 3.853, 14.799], [4.313, 9.418, 16.45], [6.834, 9.49, 15.513], [0.269, 6.983, 13.092], [1.914, 0.288, 15.25], [6.315, 4.872, 15.941], [1.523, 6.787, 16.635], [1.16, 7.989, 19.768], [5.587, 0.529, 16.131], [10.351, 1.936, 16.364], [9.883, 4.377, 15.958], [8.033, 8.069, 17.951]]}, "structure_after_r2SCAN": {"cell_angstrom": [10.5, 10.5, 29.0], "elements": "O O O O O Si Si O Si Si Si O Si Si O O O Si O Si Si O O Si Si Si O O O O O Si O O O O O O O O Si O O O Si O O O O O O O O Si O O O Si Si O Si Si Si O Si O Si O O O O O Hf O O O Hf O Hf O O O O O O O Hf O O O Hf Hf O O O O Hf O O O O O O Hf Hf O Hf O Hf O O Hf O O Hf Hf O O Hf O Hf O Hf O Hf O Hf O O Hf O Hf O O Hf O O O O O O O Hf Hf O O O O O O O O Ti Ti O O O O O Po O Ti Ti Po Po O Po O", "tags": "101011000000111100101101001100010011001110100001010111001011010010110110211222221212112212212221212111111112222111222112211211122212121221211211111111111111111111111111", "positions_angstrom": [[10.315, 7.695, 11.085], [6.463, 9.793, 5.138], [6.705, 5.91, 9.971], [7.145, 3.904, 5.519], [4.64, 5.695, 11.703], [9.446, 0.715, 8.941], [5.062, 9.721, 5.976], [4.737, 3.018, 6.062], [2.286, 0.317, 6.055], [1.471, 7.931, 7.324], [6.609, 5.971, 8.411], [3.157, 4.156, 7.792], [3.129, 5.119, 11.816], [8.586, 4.336, 11.862], [1.338, 8.137, 8.945], [0.103, 6.062, 15.081], [5.326, 6.929, 8.036], [5.747, 4.28, 6.253], [2.127, 6.004, 12.701], [3.699, 2.698, 7.251], [0.663, 8.804, 10.266], [4.758, 2.26, 10.902], [3.79, 0.089, 5.419], [4.206, 2.308, 12.408], [8.681, 3.822, 6.086], [6.807, 9.943, 8.405], [10.191, 10.022, 9.758], [4.572, 9.337, 11.787], [4.597, 8.189, 5.866], [6.177, 4.528, 7.804], [0.676, 4.201, 8.43], [3.708, 1.758, 9.787], [8.748, 3.639, 7.706], [8.982, 10.395, 5.199], [3.449, 1.698, 16.372], [5.55, 2.294, 13.303], [1.889, 9.407, 6.767], [8.011, 6.479, 7.69], [9.882, 2.122, 9.602], [7.805, 0.634, 8.944], [2.154, 4.085, 9.084], [4.516, 2.015, 8.47], [2.53, 5.091, 10.287], [9.978, 0.842, 7.415], [9.97, 1.032, 5.799], [5.452, 10.163, 7.515], [8.366, 7.775, 5.376], [2.332, 2.61, 9.766], [2.732, 6.909, 7.072], [0.261, 7.794, 17.496], [0.962, 0.732, 5.191], [1.559, 2.945, 14.578], [3.337, 0.217, 9.971], [3.211, 10.144, 11.48], [9.45, 2.54, 5.439], [2.49, 1.681, 6.929], [6.409, 7.592, 11.91], [7.912, 9.303, 5.717], [6.15, 9.093, 11.387], [6.352, 9.179, 9.767], [9.066, 6.73, 6.43], [6.18, 6.081, 11.472], [4.341, 6.862, 6.727], [4.889, 5.607, 5.822], [7.148, 2.454, 13.645], [9.337, 5.275, 5.749], [9.718, 3.617, 9.008], [7.182, 10.012, 12.206], [0.046, 7.358, 6.761], [9.793, 5.04, 12.725], [9.054, 4.387, 10.297], [7.828, 9.237, 7.35], [9.243, 9.179, 21.955], [0.956, 5.764, 19.499], [1.819, 9.304, 11.39], [-0.145, 0.429, 21.676], [6.574, 7.428, 23.046], [5.423, 2.179, 23.485], [3.983, 2.177, 21.966], [2.615, 9.17, 23.428], [9.548, 8.766, 19.7], [0.17, 5.679, 23.491], [6.445, 5.385, 19.856], [5.423, 5.682, 23.485], [5.459, 7.142, 18.219], [3.314, 3.652, 12.549], [6.575, 3.93, 23.051], [2.613, 5.674, 23.439], [2.772, 10.038, 18.428], [-0.144, 3.927, 21.679], [9.24, 2.179, 21.958], [8.369, 9.924, 13.819], [2.578, 0.427, 21.48], [5.103, 3.927, 21.67], [2.614, 2.169, 23.444], [8.665, 7.84, 13.802], [9.241, 5.679, 21.954], [6.475, 9.175, 19.82], [0.171, 2.176, 23.495], [0.341, 10.333, 17.705], [1.735, 7.922, 15.223], [1.138, 4.539, 16.819], [5.973, 6.499, 15.527], [2.961, 3.678, 15.871], [7.825, 7.478, 15.614], [3.252, 0.947, 12.542], [10.084, 1.698, 18.107], [5.104, 7.425, 21.66], [3.986, 5.675, 21.965], [2.58, 7.415, 21.48], [7.862, 2.183, 23.423], [7.104, 7.288, 19.43], [2.608, 7.469, 17.684], [3.198, 5.783, 15.882], [1.323, 7.424, 23.065], [1.321, 3.924, 23.071], [7.831, 3.929, 21.466], [10.017, 0.404, 13.451], [5.14, 4.036, 19.218], [7.83, 0.433, 21.466], [6.572, 0.43, 23.049], [8.889, 5.788, 19.809], [1.882, 9.357, 16.702], [7.862, 9.18, 23.416], [2.11, 4.197, 19.421], [3.934, 2.402, 19.909], [6.886, 0.544, 19.462], [2.578, 3.917, 21.487], [0.172, 9.177, 23.492], [3.988, 9.175, 21.957], [9.253, 3.576, 17.653], [1.323, 0.425, 23.067], [9.081, 9.273, 15.862], [-0.141, 7.43, 21.671], [8.075, 4.053, 19.295], [5.423, 9.179, 23.479], [7.863, 5.683, 23.418], [8.373, 0.359, 18.175], [7.833, 7.427, 21.464], [7.437, 1.103, 14.485], [3.714, 5.35, 19.884], [5.101, 0.429, 21.664], [4.412, 7.285, 16.664], [3.294, 1.367, 18.321], [5.456, 0.644, 17.862], [6.528, 2.55, 19.646], [4.872, 3.899, 15.339], [8.27, 5.561, 16.07], [3.486, 3.79, 17.9], [9.189, 2.326, 19.849], [6.482, 4.156, 17.629], [8.188, 2.825, 12.421], [0.664, 1.308, 14.594], [9.27, 9.222, 17.658], [7.213, 5.127, 12.257], [1.43, 2.29, 18.746], [7.448, 3.607, 14.742], [4.037, 9.218, 16.122], [6.597, 9.201, 15.281], [0.224, 6.878, 13.026], [1.749, 0.085, 15.176], [6.399, 4.647, 15.868], [1.5, 6.51, 16.297], [0.985, 7.769, 19.479], [5.336, 0.261, 15.805], [10.147, 1.789, 16.048], [9.825, 4.167, 15.7], [7.994, 7.812, 17.662]]}, "run_times": ["melt and quench of 2 cells with the learned potential PET-MAD, 64 runs (168 atoms): 2,137 to 4,847 s each on 4 vCPUs (AMD EPYC, Intel Xeon).", "r²SCAN relaxation, 127 runs (168 atoms): 443 to 2,405 s each on 16 vCPUs (AMD EPYC, Intel Xeon).", "HSE06 single point, 4 runs (168 atoms): 873 to 1,854 s each on 16 vCPUs (AMD EPYC, Intel Xeon)."]}